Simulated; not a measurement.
{"formula": "ScVPt6", "space_group": "P4/mmm", "property": "magnetic moments under pressure", "method": {"name": "r²SCAN, from cells of slightly less and more volume with the shape and atoms relaxed, at 0 K", "program": "dft", "known_error": "In our tests of r²SCAN on three strongly magnetic metals, the net moment's fall with pressure was within 12% of the measured one in two of them, but three times too small in YFe₂, and in 29 crystals whose d ln m/d ln V was 1 or more, another meta-GGA found no magnetic order in half, and typically differed by a factor of two in the rest."}, "notes": ["The values leave out spin–orbit coupling.", "The remaining notes are on the crystal's structure and ground state.", "r²SCAN can give a metal moments that are too large, or that the real one lacks, and can choose the wrong order."], "values": {"log_moment_slope_with_log_volume": 1.66, "hydrostatic_bulk_modulus_GPa": 236}, "structure": {"cell": {"a": 3.929, "c": 7.912}, "sites": [["Sc", "1a", 0, 0, 0], ["V", "1b", 0, 0, 0.5], ["Pt", "1c", 0.5, 0.5, 0], ["Pt", "1d", 0.5, 0.5, 0.5], ["Pt", "4i", 0, 0.5, 0.2577]], "relaxed_in": "r²SCAN", "starting_structure": "a calculated one from the Alexandria database"}, "ground_state": {"method": "r²SCAN", "program": "dft", "energy_above_hull_meV_per_atom": 2, "magnetic_order": "antiferromagnetic"}, "notes_on_the_results": {"notes": ["With 2% less and more volume (steps of 0.02 in ln V), and the shape and atoms relaxed, in the same magnetic order, the pressure changes by +4.97 and −4.47 GPa, which is a bulk modulus of 236 GPa. Each 1% of volume changes a by 0.33% and c by 0.33%.", "The integral of the spin density's size, which is 0.24 μB per atom, changes by −3.20% when squeezed and by +3.42% when stretched, so d ln m/d ln V is 1.66."]}, "run_times": {"this_property": ["r²SCAN relaxation in a fixed cell, 5 runs (16 atoms, 392 k-points, spin-polarised): from 30 s (1 step) to 63 s (3 steps) on 16 vCPUs (AMD EPYC), summing to 4.4 min."]}}